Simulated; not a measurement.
{"formula": "Zn2GeSiP4", "space_group": "I-4", "property": "point defect", "of": {"defect": "O on P's site"}, "method": {"name": "r²SCAN supercell at one k-point, searched from several starting structures in PBEsol, corrected for its size, and set against HSE06's band edges", "program": "VASP 6.6.1, with our DFT code for the band edges and the permittivity, and pydefect 0.10.1 for the correction"}, "notes": ["Charges from +1 to −1 were calculated, in a supercell of 48 atoms whose images lie 10.1 Å apart. There, at one mean-value k-point, away from Γ, VASP relaxed eleven defect structures with PBEsol, and then, with r²SCAN, the best at each charge that the defect held. A relaxation stops, often at its first step in the second functional, once it is predicted to gain under 4 meV more in the first or 8 meV in the second, and that gain is counted. One that runs out of steps may have up to 50 meV left. The size correction (after Kumagai and Oba) uses a static permittivity of 11.7 to 11.9 by axis.", "O₂ is taken as no richer than at 1000 K and 1 bar, and all else is at 0 K.", "The remaining notes are on the crystal's structure and ground state.", "The gap in r²SCAN is typically 20 to 30% too narrow, by our tests."], "caution": "Some of these results are doubtful; see the notes after them.", "values": {"host_band_gap_eV": 1.89, "stable_charges": [1, 0, -1], "transition_levels": [{"charges": "+1/0", "above_valence_band_eV": 0.88, "below_conduction_band_eV": 1.01}, {"charges": "0/-1", "above_valence_band_eV": 0.99, "below_conduction_band_eV": 0.9}], "formation_energy_with_fermi_level_at_valence_band_top_eV": {"+1": 1.59, "0": 2.47, "-1": 3.46}, "formation_energy_with_fermi_level_in_mid_gap_eV": 2.47, "growth_for_these_energies": {"favours_the_defect": "most", "chemical_potentials_from_elements_at_0_K_eV": {"O": -4.3, "P": -0.52}, "in_equilibrium_with": ["elemental Ge", "solid ZnGeP₂ from the Materials Project", "solid ZnSiP₂ from the Materials Project", "solid SiO₂ from the Materials Project", "solid Zn₃P₂ from the Materials Project"]}, "unpaired_electrons": {"+1": 0, "0": 1, "-1": 0}, "capture_of_a_carrier": {"charge_before": -1, "captures": "hole", "zero_phonon_line_eV": 0.99, "relaxation_energy_eV": 0.38, "mean_phonon_energy_meV": 29, "huang_rhys_factor": 13.0, "classical_barrier_to_nonradiative_capture_eV": 0.24, "emission_peak_if_radiative_eV": 0.61, "emission_width_at_300_K_eV": 0.35}}, "structure": {"cell": {"a": 5.413, "c": 10.595}, "sites": [["Zn", "2a", 0, 0, 0], ["Zn", "2c", 0, 0.5, 0.25], ["Ge", "2b", 0, 0, 0.5], ["Si", "2d", 0, 0.5, 0.75], ["P", "8g", 0.2395, 0.2563, 0.6277]], "relaxed_in": "r²SCAN", "starting_structure": "a calculated one from the Open Quantum Materials Database"}, "ground_state": {"method": "r²SCAN", "program": "our DFT code", "energy_above_hull_meV_per_atom": 0, "magnetic_order": "none"}, "notes_on_the_results": {"notes": ["Aligned by the mean electrostatic potential, HSE06's valence-band top lies 0.30 eV below r²SCAN's, and its conduction-band bottom 0.17 eV above r²SCAN's, whose gap is 1.41 eV with the supercell's settings. Unless it is said below, a deep level stays put while those edges move, so its depth changes by that edge's shift.", "At a charge of +1, it has 1 Si at 1.69 Å and 1 Ge at 1.94 Å, where P had 1 Si at 2.26 Å, 1 Ge at 2.33 Å and 2 Zn at 2.36 Å (of which 2 Zn are now 2.89 to 3.25 Å away), and lies 0.6 Å off the site. At a charge of 0, with one unpaired electron and 47% of the atoms' spin on one Ge, it has 1 Si at 1.67 Å and 2 Zn at 2.15 to 2.20 Å, where P had 1 Si at 2.26 Å, 1 Ge at 2.33 Å and 2 Zn at 2.36 Å (of which 1 Ge is now 2.89 Å away), and lies 0.5 Å off the site. At a charge of −1, it has 1 Si at 1.65 Å and 2 Zn at 2.11 to 2.14 Å, where P had 1 Si at 2.26 Å, 1 Ge at 2.33 Å and 2 Zn at 2.36 Å (of which 1 Ge is now 2.90 Å away), and lies 0.8 Å off the site.", "At a charge of −1 the defect can capture a hole from the valence-band top, which frees 0.99 eV. The atoms then move, by 3.0 amu^½ Å in mass-weighted distance, and give 0.38 eV to phonons, so the emission peaks at 0.61 eV. Of that relaxation, 0.03 eV is the correction for the cell's size, mostly for the ions' polarisation beyond it. The motion and its forces are only those within the cell. By the forces that set off that motion, the phonons' mean energy is 29 meV, and so the Huang–Rhys factor is 13. That makes the band 0.25 eV wide at half its height in the cold, and 0.35 eV at 300 K. The two states' parabolas cross 0.24 eV up, which is the classical barrier to capture without light. Any error in HSE06's gap passes into these energies. Stiff modes rule the phonons' mean energy, so the Huang–Rhys factor is a lower bound. In our tests in GaN, this method's emission peaks were 0.15 to 0.9 eV too low.", "The charge 0 is stable by only 0.05 eV, which is within this method's error, so it may not be stable at all. Only the nearest neighbours are listed, so longer bonds may be left out."], "on_the_method": {"known_error": "Twenty donors' levels were 0.15 eV from measured ones on average, but the seven deeper than 0.1 eV were 0.4 off and the worst 1.4; formation energies were 0.5 eV off for Schottky and Frenkel pairs, nearly all in halides, and a like calculation of neutral oxygen vacancies was 0.8 eV off."}}, "run_times": {"this_property": ["Our DFT code, r²SCAN single point (8 atoms, 75 k-points): 7 s on 4 vCPUs (AMD EPYC).", "Our DFT code, HSE06 single point with band energies, 2 runs (8 atoms, 5×5×5 k-mesh): 62 s (bands at 1 k-point) and 91 s (bands at 3 k-points) on 16 vCPUs (AMD EPYC).", "Our DFT code, r²SCAN single point with band energies (8 atoms, 128 k-points, bands at 4 k-points): 10 s on 4 vCPUs (AMD EPYC).", "Our DFT code, r²SCAN DFPT Γ-point phonons, permittivity and Born charges with their ground state (8 atoms, 5×5×5 k-mesh, further k-points of its own for the field's response): 27 s on 16 vCPUs (AMD EPYC).", "pydefect, finite-size charge corrections, 11 runs: 2 to 3 s each on 4 vCPUs, summing to 28 s.", "Its runs, timed or not, include those on the perfect crystal, and any on an element, but not those behind its hull of competing phases."]}}